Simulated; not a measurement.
{"formula": "RbWSbO6", "space_group": "Ima2", "property": "refractive index and optical absorption", "method": {"name": "r²SCAN by independent particles, moved to HSE06's gap, without excitons, local fields, phonons or spin–orbit coupling", "program": "dft", "known_error": "In our tests on 54 crystals with direct gaps over 1.2 eV, it missed the refractive index measured below the gap by 3% on average, while Abbe numbers were about a quarter too high, and absorption near the edge was often only half the measured."}, "notes": ["If p, d or f levels of W and Sb form a band edge, spin–orbit coupling mixes them, which can brighten a weak or forbidden transition, though not one that parity forbids, and can shrink the spread between polarisations.", "The onsets share the error of HSE06's gap. In our tests on 35 oxides of early transition metals to which it gave over 4 eV, HSE06's gap was always wider than the measured one, mostly an edge of absorption, by 1.0 eV on average.", "Coordinates of k are in the reciprocal axes of the conventional cell.", "The remaining notes are on the crystal's structure and ground state.", "In a wide-gap oxide of Ti, V, Nb, Ta, Mo or W, the gap in r²SCAN is typically 0 to 15% below the measured edge of absorption, by our tests."], "caution": "Some of these results are doubtful; see the notes after them.", "values": {"refractive_index_at_long_wavelengths": 1.94, "electronic_permittivity": 3.77, "refractive_index_at_589_nm": 1.99, "refractive_index_at_589_nm_by_polarisation": {"along a": 1.98, "along b": 2.02, "along c": 1.99}, "birefringence_at_long_wavelengths": 0.031, "birefringence_at_589_nm": 0.041, "abbe_number": 25, "onset_of_direct_absorption_at_1_per_μm_eV": 4.65, "onset_above_band_gap_eV": 0.25, "onset_of_direct_absorption_at_10_per_μm_eV": 4.85, "direct_absorption_at_589_nm_per_μm": 0, "efficiency_of_an_ideal_solar_cell_0.5_μm_thick_by_direct_absorption_percent": 0.0}, "structure": {"cell": {"a": 7.186, "b": 10.182, "c": 7.456}, "sites": [["Rb", "4b", 0.25, 0.1349, 0], ["W", "4b", 0.25, 0.7401, 0.2355], ["Sb", "4a", 0, 0, 0.4554], ["O", "4b", 0.25, 0.0757, 0.4519], ["O", "4b", 0.25, 0.6835, 0.4611], ["O", "8c", 0.0634, 0.6273, 0.146], ["O", "8c", 0.0636, 0.6292, 0.7671]], "relaxed_in": "r²SCAN", "starting_structure": "a calculated one from the Materials Project"}, "ground_state": {"method": "r²SCAN", "program": "dft", "energy_above_hull_meV_per_atom": 0, "magnetic_order": "none"}, "notes_on_the_results": {"notes": ["Every transition is moved up by 1.05 eV, which makes the least direct gap 4.64 eV, as in HSE06. The band gap in HSE06 is 4.41 eV, and without phonons nothing is absorbed between the two.", "The transition across r²SCAN's least direct gap, at a point near k = (0.45, 0, 0), is weak: its Kane energy 2|p|²/m is 0.05 eV, as a mean over polarisations (0.00 along a, 0.00 along b and 0.15 along c). The first transition at that point whose mean Kane energy is 1 eV or more lies 1.24 eV higher.", "Some polarisation reaches 1 per μm at 4.64 eV, and at 4.76 eV all of them do, a spread of 0.12 eV. By axis, it is first reached at 4.76 eV along a, 4.71 eV along b and 4.64 eV along c.", "Up to 12 eV, the mean ε₂, smoothed by 0.1 eV, has peaks of 5.9 at 6.2 eV and 3.3 at 11.1 eV.", "Spin–orbit coupling, which is left out, narrows the least direct gap by 0.12 eV, and may move the onsets by as much."]}, "run_times": {"this_property": ["HSE06 single point with band energies (18 atoms, 3×3×3 k-mesh, bands at 7 k-points): 29 s on 16 vCPUs (Intel Xeon).", "r²SCAN single point with independent-particle optics (18 atoms, 72 k-points, 36-point k-mesh for the optics, 142 bands, k·p interpolation between the k-points): 2.1 min on 4 vCPUs (Intel Xeon).", "r²SCAN single point with independent-particle optics (18 atoms, 72 k-points, 1 k-point for the optics, 43 empty bands): 57 s on 4 vCPUs (Intel Xeon).", "Together these used 20 vCPU-minutes."]}}